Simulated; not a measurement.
{"formula": "La2CuIn", "space_group": "Fm-3m", "property": "magnetic ground state among collinear orders", "method": {"name": "r²SCAN", "program": "dft", "known_error": "On metals with no moment on V to Ni or in an f shell in our tests, it told rightly whether a magnet has a net moment or is an antiferromagnet in 4 of 7, gave moments to 7 of 18 that have no magnetic order, and made weak magnets' moments several times too large. Its competing phases and elements may have used any of our builds. Put on one zero, their energies agreed within 0.13 meV per atom in nine of ten, but about one magnetic run in fifty ended in another state."}, "notes": ["The moments are spins alone, and a site's is that within a sphere whose radius is about 0.4 of its atom's shortest bond.", "The polarisation is averaged over about 0.1 eV.", "This is the lowest state found from six collinear starts."], "caution": "Some of these results are doubtful; see the notes after them.", "structure": {"cell": {"a": 7.688}, "sites": [["La", "8c", 0.25, 0.25, 0.25], ["Cu", "4a", 0, 0, 0], ["In", "4b", 0.5, 0.5, 0.5]], "relaxed_in": "r²SCAN", "starting_structure": "a calculated one from the Alexandria database"}, "values": {"magnetic_order": "ferromagnetic", "kind_of_order_is_decided_in_this_method": false, "net_moment_μB_per_formula_unit": 0.24, "magnetisation_T": 0.025, "site_moments_μB": {"La": 0.06}, "spin_polarisation_at_fermi_level_percent": 27}, "ground_state": {"method": "r²SCAN", "program": "dft", "energy_above_hull_meV_per_atom": 109}, "notes_on_the_results": {"notes": ["Its moments are too faint for the states to be ranked, so the kind of order isn't decided.", "DFT often gives a metal weak moments that the real one lacks, so this one's may not be real."]}}